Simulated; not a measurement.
{"formula": "CaZrGeO5", "space_group": "P-1", "property": "point defect", "of": {"defect": "Zr vacancy", "site": ["Zr", "1b", 0, 0, 0.5]}, "method": {"name": "r²SCAN supercell at one k-point, searched from several starting structures in PBEsol, corrected for its size, and set against HSE06's band edges", "program": "VASP 6.6.1, with our DFT code for the band edges and the permittivity, and pydefect 0.10.1 for the correction", "known_error": "This sort of defect wasn't checked systematically, but donors' levels deeper than 0.1 eV were 0.4 eV from measured ones on average, and anion vacancies' 0.6 eV; formation energies were 0.5 eV off for Schottky and Frenkel pairs, nearly all in halides, and a like calculation of neutral oxygen vacancies was 0.8 eV off."}, "notes": ["Only the nearest neighbours are listed, so longer bonds may be left out.", "The remaining notes are on the crystal's structure and ground state.", "The gap in r²SCAN is typically 20 to 30% too narrow, by our tests."], "caution": "Some of these results are doubtful; see the notes after them.", "structure": {"cell": {"a": 5.579, "b": 5.79, "c": 7.469, "alpha": 104.42, "beta": 101.78, "gamma": 107.29}, "sites": [["Ca", "2i", 0.3462, 0.6811, 0.2052], ["Zr", "1a", 0, 0, 0], ["Zr", "1b", 0, 0, 0.5], ["Ge", "2i", 0.3148, 0.6747, 0.7508], ["O", "2i", 0.0734, 0.6627, 0.8728], ["O", "2i", 0.1028, 0.9303, 0.2509], ["O", "2i", 0.2829, 0.3748, 0.6045], ["O", "2i", 0.3112, 0.891, 0.6251], ["O", "2i", 0.3975, 0.2459, 0.0567]], "relaxed_in": "r²SCAN", "starting_structure": "a calculated one from the Materials Project"}, "values": {"stable_charges": null, "transition_levels": null, "formation_energy_with_fermi_level_at_valence_band_top_eV": null, "formation_energy_with_fermi_level_in_mid_gap_eV": null}, "ground_state": {"method": "r²SCAN", "program": "our DFT code", "energy_above_hull_meV_per_atom": 10, "magnetic_order": "none"}, "notes_on_the_results": {"notes": ["Charges from +4 to −4 were calculated, in a supercell of 80 atoms whose images lie 10.5 Å apart. There, at one mean-value k-point, away from Γ, VASP relaxed 76 defect structures with PBEsol, and then, with r²SCAN, the best at each charge that the defect held. A relaxation stops, often at its first step in the second functional, once it is predicted to gain under 4 meV more in the first or 8 meV in the second, and that gain is counted. One that runs out of steps may have up to 50 meV left. The size correction (after Kumagai and Oba) uses a static permittivity of 13 to 20 by axis. Of two sites it is on the one that is lowest at a charge of −4, by 1.25 eV in PBEsol. Its other charges were started only there, and on another site its levels may differ.", "The band edges are HSE06's, by our DFT code, 5.7 eV apart. Aligned by the mean electrostatic potential, HSE06's valence-band top lies 0.77 eV below r²SCAN's, and its conduction-band bottom 0.36 eV above r²SCAN's, whose gap is 4.54 eV with the supercell's settings. Unless it is said below, a deep level stays put while those edges move, so its depth changes by that edge's shift.", "The defect's levels aren't settled, since at a charge of +3 a run didn't finish or didn't settle.", "The study goes on without counting those runs of the defect, so none of the numbers below is settled. As the Fermi level rises through the gap, the defect's charge goes from +4 to +3, then +2, then +1, then −1, then −3, then −4. (+4/+3) lies 0.50 eV above the valence-band top and 5.17 eV below the conduction-band bottom. (+3/+2) lies 1.24 eV above the valence-band top and 4.43 eV below the conduction-band bottom. (+2/+1) lies 1.50 eV above the valence-band top and 4.17 eV below the conduction-band bottom. (+1/−1) lies 1.96 eV above the valence-band top and 3.71 eV below the conduction-band bottom. It takes more than one electron at once (negative U), and there the charge 0 lies 0.14 eV higher. (−1/−3) lies 2.32 eV above the valence-band top and 3.35 eV below the conduction-band bottom. It takes more than one electron at once (negative U), and there the charge −2 lies 0.21 eV higher. (−3/−4) lies 2.56 eV above the valence-band top and 3.11 eV below the conduction-band bottom: its hole traps itself on a single O (one with 1 Ca and 1 Ge neighbours). That comes from the closed shell's own orbital, counted from the band edge, which avoids the self-interaction that spreads such a carrier. This level moves with that edge, so HSE06's shift is no part of its depth.", "At a charge of −4, one O atom nearby moves 1.2 Å away from the site, and then has 1 Ge at 1.87 Å, 1 Zr at 2.04 Å and 1 Ca at 2.23 Å, while one other O atom moves 1.2 Å away from the site. At a charge of −1, with one unpaired electron and 94% of the atoms' spin on two O, one O atom nearby moves 3.3 Å, into the empty site, and then has 1 O at 1.34 Å. At a charge of +1, with one unpaired electron and 87% of the atoms' spin on three O, one O atom nearby moves 2.6 Å, into the empty site, and then has 2 O at 1.32 to 1.52 Å. At a charge of +2, one O atom nearby moves 2.7 Å, into the empty site, and then has 2 O at 1.41 to 1.50 Å, and 5 atoms have between them formed 3 O–O bonds of 1.41 to 1.50 Å. At a charge of +3, with one unpaired electron and 89% of the atoms' spin on two O, one O atom nearby moves 2.6 Å, into the empty site, and then has 2 O at 1.30 to 1.46 Å, and 5 atoms have between them formed 3 O–O bonds of 1.30 to 1.49 Å. At a charge of −3 the defect has the trapped hole. 84% of its orbital is on one O. The O's bond to Ge, of 1.71 Å, lengthens by 0.10 Å, and its bond to Ca, of 2.26 Å, lengthens by 0.26 Å. The O moves 0.23 Å relative to those neighbours.", "Formation energy, not settled: 4.60 eV with the Fermi level in mid-gap (1.57 eV at the valence-band top and −6.74 eV at the conduction-band bottom), under the conditions of growth that favour the defect most, with a chemical potential, counted from the element at 0 K, of −9.03 eV for Zr, in equilibrium with O₂ gas at 1000 K and 1 bar and solid ZrO₂ from the Materials Project. Under the conditions that favour it least, it costs 3.53 eV more. Where the energy is below zero, the defect would form until it had moved the Fermi level. These energies put the crystal 10 meV per atom above its competing phases of other formulas, which is within the functional's error, so it is taken as level with them, which narrows the chemical potentials' range or fixes them.", "At a charge of −3 the defect can capture an electron from the conduction-band bottom, which frees 3.11 eV. Its luminescence isn't settled, since its levels aren't, so these numbers are only for information. The atoms then move, by 2.8 amu^½ Å in mass-weighted distance, and give 1.23 eV to phonons, so the emission peaks at 1.88 eV. Of that relaxation, 0.38 eV is the correction for the cell's size, mostly for the ions' polarisation beyond it. The motion and its forces are only those within the cell. By the forces that set off that motion, the phonons' mean energy is 64 meV, and so the Huang–Rhys factor is 19. That makes the band 0.66 eV wide at half its height in the cold, and 0.72 eV at 300 K. The two states' parabolas cross 0.72 eV up, which is the classical barrier to capture without light. Any error in HSE06's gap passes into these energies.", "At a charge of +3, +2, 0, −1 and −2 at least one starting structure didn't settle, or rearranged the whole cell, and is left out. At a charge of −2 or above, the vacancy's holes can bond the anions around it in many ways. So further starting structures brought those anions together, or moved one towards the empty site. The most promising new structures, if any, were also relaxed in r²SCAN, and count where it finds them clearly lower. A still lower one isn't ruled out."]}, "run_times": {"this_property": ["Our DFT code, r²SCAN single point (16 atoms, 48 k-points): 13 s on 4 vCPUs (AMD EPYC).", "Our DFT code, HSE06 single point with band energies (16 atoms, 36 k-points, bands at 2 k-points): 76 s on 16 vCPUs (AMD EPYC).", "Our DFT code, r²SCAN single point with band energies (16 atoms, 120 k-points, bands at 4 k-points): 9 s on 16 vCPUs (AMD EPYC).", "Our DFT code, r²SCAN DFPT Γ-point phonons, permittivity and Born charges with their ground state (16 atoms, 48 k-points, further k-points of its own for the field's response): 41 s on 16 vCPUs (AMD EPYC).", "pydefect, finite-size charge corrections, 79 runs: 2 to 5 s each on 4 vCPUs, summing to 3.6 min.", "Its runs, timed or not, include those on the perfect crystal, and any on an element, but not those behind its hull of competing phases."]}}